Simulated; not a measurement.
{"formula": "Bi2S2ICl", "space_group": "Pmm2", "property": "refractive index and optical absorption", "method": {"name": "r²SCAN+rVV10 by independent particles, moved to HSE06's gap, without excitons, local fields, phonons or spin–orbit coupling", "program": "dft", "known_error": "In our test on PbTe, whose gap spin–orbit coupling nearly closes, this method falsely made it a solar cell of 28% efficiency."}, "notes": ["Local fields would lower the index and the absorption most for light polarised perpendicular to its layers. In our tests on four layered semiconductors, that index less the one within the layers was 0.2 to 0.6 too high, so a large birefringence may be half the real one, and a small one many times too small or of the wrong sign. If p, d or f levels of Bi and I form a band edge, spin–orbit coupling mixes them, which can shrink the spread between polarisations.", "The onsets share the error of HSE06's gap. In our tests on 56 compounds of Tl, Pb or Bi, HSE06 without spin–orbit coupling missed the measured gap by 0.5 eV on average, and was usually too wide.", "Coordinates of k are in the reciprocal axes of the conventional cell.", "The remaining notes are on the crystal's structure and ground state.", "Without spin–orbit coupling, the gap in r²SCAN+rVV10 of a compound of Pb, Bi or Po can be far wider than the real one, as it is in PbTe and Bi₂Te₃.", "With spin–orbit coupling a gap in r²SCAN+rVV10 is usually too narrow, so it needn't be nearer the real one than the gap without."], "caution": "Some of these results are doubtful; see the notes after them.", "structure": {"cell": {"a": 4.15, "b": 5.547, "c": 8.172}, "sites": [["Bi", "1a", 0, 0, 0], ["Bi", "1d", 0.5, 0.5, 0.2837], ["S", "1b", 0, 0.5, 0.0519], ["S", "1c", 0.5, 0, 0.231], ["I", "1b", 0, 0.5, 0.5613], ["Cl", "1c", 0.5, 0, 0.774]], "relaxed_in": "r²SCAN+rVV10", "starting_structure": "a calculated one, made by putting other elements into a structure from the Materials Project or the Crystallography Open Database and relaxing it with the learned potential PET-OMat"}, "values": {"refractive_index_at_long_wavelengths": 2.99, "electronic_permittivity": 8.93, "refractive_index_at_589_nm": 3.91, "refractive_index_at_589_nm_by_polarisation": {"along a": 3.24, "along b": 5.12, "along c": 3.04}, "birefringence_at_long_wavelengths": 0.632, "birefringence_at_589_nm": 2.076, "abbe_number": null, "onset_of_direct_absorption_at_1_per_μm_eV": 2.11, "onset_above_band_gap_eV": 0.3, "onset_of_direct_absorption_at_10_per_μm_eV": 2.27, "direct_absorption_at_589_nm_per_μm": 0.92, "efficiency_of_an_ideal_solar_cell_0.5_μm_thick_by_direct_absorption_percent": 17.4}, "ground_state": {"method": "r²SCAN+rVV10", "program": "dft", "energy_above_hull_meV_per_atom": 57, "magnetic_order": "none"}, "notes_on_the_results": {"notes": ["Spin–orbit coupling takes much of HSE06's gap, so this spectrum, which lacks it, may be far from the real one.", "Every transition is moved up by 0.35 eV, which makes the least direct gap 2.05 eV, as in HSE06. The band gap in HSE06 is 1.82 eV, and without phonons nothing is absorbed between the two.", "The transition across r²SCAN+rVV10's least direct gap, at the zone-boundary point k = (0.5, 0.5, 0), is allowed: its Kane energy 2|p|²/m is 2.38 eV, as a mean over polarisations (0.00 along a, 7.1 along b and 0.00 along c).", "Some polarisation reaches 1 per μm at 2.07 eV, and at 2.34 eV all of them do, a spread of 0.27 eV. By axis, it is first reached at 2.34 eV along a, 2.07 eV along b and 2.30 eV along c.", "Up to 9 eV, the mean ε₂, smoothed by 0.1 eV, has peaks of 10 at 2.4 eV, 13 at 3.9 eV and 12 at 4.5 eV.", "Light of 589 nm lies above the direct gap, so the index there is the real part of a complex one, which we haven't tested and which can change fast with the wavelength. The mean index doesn't rise from 656 nm to 486, where it is 3.53 and 3.15, so it has no Abbe number.", "Sunlight (AM1.5G) offers 19.2 mA/cm² above the band gap of 1.82 eV, of which a film 500 nm thick on a mirror, with no reflection at its front, absorbs 12.5 by direct transitions. With only the radiative loss of a perfect absorber with that gap, a film's efficiency would be 17.4%.", "Spin–orbit coupling, which is left out, narrows the least direct gap by 0.67 eV, and may move the onsets by as much. The absorption at 589 nm could then be much stronger. A solar cell's efficiency could be far from this one.", "The remaining notes are on the crystal's structure and ground state.", "The crystal's relaxation moved far from the starting structure."]}, "run_times": {"this_property": ["HSE06 single point with band energies (6 atoms, 64 k-points, bands at 5 k-points): 9 s on 16 vCPUs (AMD EPYC).", "r²SCAN+rVV10 single point with independent-particle optics (6 atoms, 96 k-points, 48-point k-mesh for the optics, 67 bands, k·p interpolation between the k-points): 22 s on 4 vCPUs (AMD EPYC).", "r²SCAN+rVV10 single point with independent-particle optics (6 atoms, 96 k-points, 1 k-point for the optics, 13 empty bands): 14 s on 4 vCPUs (AMD EPYC).", "Together these used 4.8 vCPU-minutes."]}}